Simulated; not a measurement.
{"formula": "LaAlO3", "space_group": "Cmcm", "property": "electric field gradients and quadrupole couplings", "method": {"name": "r²SCAN", "program": "dft", "known_error": "In our tests on 74 crystals, 83 quadrupole couplings of various elements lay typically 10% from the measured ones, and within 25% four times in five, though small ones can be far off."}, "notes": ["The gradients are for atoms at rest. Vzz is the tensor's principal value of largest size. A coupling is the size of eQVzz/h, for the isotope's tabulated quadrupole moment Q (Stone, IAEA, INDC(NDS)-0833, 2021). A site's number counts its element's sites in the structure's order.", "The remaining notes are on the crystal's structure and ground state.", "The gap in r²SCAN is typically 20 to 30% too narrow, by our tests."], "caution": "Some of these results are doubtful; see the notes after them.", "structure": {"cell": {"a": 12.304, "b": 7.095, "c": 10.177}, "sites": [["La", "4a", 0, 0, 0], ["La", "8e", 0.3292, 0, 0], ["Al", "4c", 0, 0.406, 0.25], ["Al", "8g", 0.1289, 0.7944, 0.25], ["O", "4c", 0, 0.9042, 0.25], ["O", "8f", 0, 0.3118, 0.0911], ["O", "8g", 0.1191, 0.5458, 0.25], ["O", "16h", 0.1773, 0.1565, 0.5936]], "relaxed_in": "r²SCAN", "starting_structure": "a calculated one from the Alexandria database"}, "values": {"sites": {"La1": {"Vzz_1e21_V_per_m2": -13.7, "asymmetry": 0.13, "isotope": "139La", "quadrupole_coupling_size_MHz": 68.4, "highest_NQR_line_MHz": 14.6}, "La2": {"Vzz_1e21_V_per_m2": 6.8, "asymmetry": 0.91, "isotope": "139La", "quadrupole_coupling_size_MHz": 33.9, "highest_NQR_line_MHz": 6.61}, "Al1": {"Vzz_1e21_V_per_m2": -3.01, "asymmetry": 0.59, "Vzz_axis": "along c", "isotope": "27Al", "quadrupole_coupling_size_MHz": 10.7, "highest_NQR_line_MHz": 3.02}, "Al2": {"Vzz_1e21_V_per_m2": -3.07, "asymmetry": 0.48, "Vzz_axis": "along c", "isotope": "27Al", "quadrupole_coupling_size_MHz": 10.9, "highest_NQR_line_MHz": 3.14}, "O1": {"Vzz_1e21_V_per_m2": 1.34, "asymmetry": 0.49, "isotope": "17O", "quadrupole_coupling_size_MHz": 0.829, "highest_NQR_line_MHz": 0.238}, "O2": {"Vzz_1e21_V_per_m2": 2.37, "asymmetry": 0.41, "isotope": "17O", "quadrupole_coupling_size_MHz": 1.46, "highest_NQR_line_MHz": 0.426}, "O3": {"Vzz_1e21_V_per_m2": 1.5, "asymmetry": 0.38, "isotope": "17O", "quadrupole_coupling_size_MHz": 0.929, "highest_NQR_line_MHz": 0.272}, "O4": {"Vzz_1e21_V_per_m2": 1.42, "asymmetry": 0.59, "isotope": "17O", "quadrupole_coupling_size_MHz": 0.881, "highest_NQR_line_MHz": 0.249}}}, "ground_state": {"method": "r²SCAN", "program": "dft", "energy_above_hull_meV_per_atom": 50, "magnetic_order": "none"}, "notes_on_the_results": {"notes": ["By Löwdin's projections, Al1's p orbital along the axis of Vzz holds 0.46 electrons, and the two across it 0.40 each on average; Al2's p orbital along the axis of Vzz holds 0.47 electrons, and the two across it 0.40 each on average. These counts move charge from anions to cations, so they compare only between sites with like neighbours, and to about 0.03 electron. In our tests an imbalance of under 0.2 electron followed the gradient poorly.", "Where the asymmetry is near 1, Vzz's sign and axis say little.", "The remaining notes are on the crystal's structure and ground state.", "The crystal lies 50 meV per atom above another structure of this formula, a measured one (COD 1521190) in space group R-3c."]}, "run_times": {"this_property": ["r²SCAN single point with electric field gradients (30 atoms, 108 k-points): 13 s on 16 vCPUs (AMD EPYC).", "r²SCAN single point (30 atoms, 108 k-points): 17 s on 16 vCPUs (AMD EPYC).", "Together these used 8.0 vCPU-minutes."]}}